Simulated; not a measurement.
{"formula": "TiCoRuAl", "space_group": "F-43m", "property": "refractive index and optical absorption", "method": {"name": "r²SCAN by independent particles, moved to HSE06's gap, without excitons, local fields, phonons or spin–orbit coupling", "program": "dft"}, "notes": ["The onsets share the error of HSE06's gap. In our tests on eight compounds of Cr, Fe, Co or Ni without moments, HSE06's gap was always wider than the measured one, by 0.5 to 2.3 eV, about as much as it lay above plain r²SCAN's.", "The remaining notes are on the crystal's structure and ground state.", "In an intermetallic compound, boride, carbide or silicide of a transition metal, the gap in r²SCAN can be too wide as well as too narrow."], "caution": "Some of these results are doubtful; see the notes after them.", "values": {"refractive_index_at_long_wavelengths": 5.68, "electronic_permittivity": 32.3, "refractive_index_at_589_nm": 5.24, "abbe_number": null, "onset_of_direct_absorption_at_1_per_μm_eV": 0.82, "onset_above_band_gap_eV": 0.0, "onset_of_direct_absorption_at_10_per_μm_eV": 0.89, "direct_absorption_at_589_nm_per_μm": 66, "efficiency_of_an_ideal_solar_cell_0.5_μm_thick_by_direct_absorption_percent": 26.2}, "structure": {"cell": {"a": 5.917}, "sites": [["Ti", "4a", 0, 0, 0], ["Co", "4c", 0.25, 0.25, 0.25], ["Ru", "4d", 0.75, 0.75, 0.75], ["Al", "4b", 0.5, 0.5, 0.5]], "relaxed_in": "r²SCAN", "starting_structure": "a calculated one, made by putting other elements into a structure from the Materials Project or the Crystallography Open Database and relaxing it with the learned potential PET-OMat"}, "ground_state": {"method": "r²SCAN", "program": "dft", "energy_above_hull_meV_per_atom": 0, "magnetic_order": "none"}, "notes_on_the_results": {"notes": ["The shift to HSE06's gap, of 0.66 eV, is probably set by d or f levels. It would then be false for the other transitions, and this spectrum far from the real one.", "Every transition is moved up by 0.66 eV, which makes the least direct gap 0.82 eV, as in HSE06. That is also its band gap.", "The transition across r²SCAN's least direct gap, at Γ, is allowed: its Kane energy 2|p|²/m is 1.52 eV, as a mean over polarisations. Several states lie at each end, and the Kane energy is summed over those at one end.", "Up to 8 eV, the mean ε₂, smoothed, has peaks of 34 at 1.7 eV, 31 at 3.6 eV, 27 at 4.5 eV and 11 at 5.7 eV.", "Light of 589 nm lies above the direct gap, so the index there is the real part of a complex one, which we haven't tested and which can change fast with the wavelength. The index doesn't rise from 656 nm to 486, where it is 5.58 and 4.02, so it has no Abbe number.", "Sunlight (AM1.5G) offers 53.2 mA/cm² above the band gap of 0.82 eV, of which a film 500 nm thick on a mirror, with no reflection at its front, absorbs 53.2. With only the radiative loss of a perfect absorber with that gap, a film's efficiency would be 26.2%. That is as uncertain as the absorption near the edge.", "The shift exceeds the gap that it corrects, so the strength of the absorption near the edge is uncertain."], "on_the_method": {"known_error": "In our test on pyrite, in which so large a shift was set by d levels, this method put the edge of absorption over 1 eV too high."}}, "run_times": {"this_property": ["HSE06 single point with band energies, 2 runs (4 atoms, 7×7×7 k-mesh): 12 s (bands at 2 k-points) and 14 s (bands at 4 k-points) on 16 vCPUs (AMD EPYC).", "r²SCAN single point with independent-particle optics, 2 runs (4 atoms, 9×9×9 k-mesh): 7 s (1 k-point for the optics, 21 empty bands) and 37 s (28 empty bands) on 4 vCPUs (AMD EPYC).", "Together these used 9.9 vCPU-minutes."]}}